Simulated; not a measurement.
{"formula": "ZnSbF6", "space_group": "R-3", "property": "optical response and colour of a metal", "method": {"name": "r²SCAN", "program": "dft", "known_error": "In our tests on 21 metals, its reflectance near 633 nm missed the measured one by 4 percentage points in the median, but by 19 to 28 in copper, TiN and AuAl₂, and in an earlier test by 38 in VN."}, "notes": ["The spectrum is that of independent particles, without local fields or spin–orbit coupling. The free electrons' damping isn't calculated, but taken as 0.1 eV. The transitions between bands are smeared by 0.1 eV, and their lifetimes, which would smooth peaks and dips, are left out.", "A reflectance is a flat surface's at normal incidence, and the colour is that of its mirror reflection in daylight. They and ε are means over polarisations. The film is free-standing and has that mean ε, and the sunlight is AM1.5G. The sphere is far smaller than the wavelength, and a value for a range is a mean over photon energy. The dip is the lowest clear local minimum from 390 to 750 nm, and its place is only rough.", "The lowest plasmon is taken as the first energy at which ε₁ rises through zero with an ε₂ under 2, or under 5 if that zero is sharp. The strongest peak of energy loss can lie far higher."], "caution": "The crystal's structure or ground state is in some doubt; see the notes after the results.", "structure": {"cell": {"a": 5.318, "c": 14.139}, "sites": [["Zn", "3a", 0, 0, 0], ["Sb", "3b", 0, 0, 0.5], ["F", "18f", -0.0017, 0.3857, 0.2503]], "relaxed_in": "r²SCAN", "starting_structure": "a calculated one from the Alexandria database"}, "values": {"unscreened_plasma_energy_of_free_electrons_eV": 2.1, "least_unscreened_plasma_energy_over_polarisations_eV": 1.96, "polarisation_of_plasmon_and_onset": "along c", "lowest_plasmon_eV": 1.43, "interband_onset_eV": 3.86, "width_of_clear_window_above_plasmon_eV": 2.43, "reflectance_percent": {"450 nm": 5, "550 nm": 3, "633 nm": 2, "650 nm": 1}, "permittivity_at_633_nm": {"ε1": 1.6, "ε2": 0.06}, "dip_in_reflectance": {"wavelength_nm": 730, "reflectance_percent": 1}, "interband_ε2": {"0.5 eV": 0.0, "0.75 eV": 0.0, "1 eV": 0.0, "1.25 eV": 0.0, "1.5 eV": 0.0, "2 eV": 0.0, "3 eV": 0.0, "5 eV": 0.99}, "colour_CIELAB": {"L*": 19, "a*": -2, "b*": -11, "C*": 11}, "sunlight_absorbed_by_an_opaque_piece_percent": 77, "daylight_through_a_10_nm_film_percent": 99, "width_of_hyperbolic_range_eV": 0.13, "absorption_of_a_small_sphere_in_water_um2_per_um3": {"400 to 700 nm": 0.29, "700 to 1350 nm": 8.2}, "mean_interband_ε2_from_800_to_2500_nm": 0.0}, "ground_state": {"method": "r²SCAN", "program": "dft", "energy_above_hull_meV_per_atom": 126, "magnetic_order": "none"}, "notes_on_the_results": {"notes": ["The free electrons' plasma energy is 2.10 eV (2.0 across c and 2.4 along c). The plasmon is given for light polarised along c, where the crystal conducts best. With the transitions between bands, the lowest plasmon lies at 1.43 eV, where that polarisation's ε₁ rises through zero and ε₂, with the free electrons' part, is 0.19. By axis, the lowest plasmons are: 1.19 eV across c and 1.43 eV along c.", "Up to 8 eV, the mean ε₂ of the transitions between bands has local peaks of 3.7 at 4.3 eV and 1.3 at 6.0 eV. For light polarised along c, the ε₂ of the transitions between bands first reaches 1 at 3.86 eV. It stays under 1 from the plasmon up to 3.86 eV, which is a clear window of 2.43 eV.", "Between 0.5 and 5 eV, a small sphere of it in water absorbs with its most prominent peak at 0.79 eV, where its cross-section for each volume is 75 μm² per μm³ and ε is −3.4 + 0.77i for the polarisation that absorbs most. The sphere's plasmon needs ε₁ near −3.5 and a small ε₂.", "From 1.24 eV to 1.37 eV the crystal is hyperbolic: ε₁ is negative for one polarisation and positive for another, and in both larger in size than ε₂. The loss matters least at 1.29 eV, where ε is 0.42 + 0.18i across c and −0.63 + 0.26i along c. Its lower end is set by the positive ε₁, and just beyond it ε is 0.18 + 0.21i across c. Its upper end is set by the negative ε₁, and just beyond it ε is −0.21 + 0.21i along c.", "The remaining notes are on the crystal's structure and ground state.", "By the formula's charges, its Sb has a partly filled s shell, so in the real crystal those ions may split into two valences and open a gap. In our tests BaBiO₃, SrBiO₃ and BiO₂ were metals with one Bi site, but had gaps in lower forms with two."]}, "run_times": {"this_property": ["r²SCAN single point with independent-particle optics (8 atoms, 8×8×8 k-mesh, 71 bands, k·p interpolation between the k-points): 53 s on 4 vCPUs (Intel Xeon)."]}}